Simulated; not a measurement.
{"formula": "AgGaSiO4", "space_group": "I-4", "property": "Seebeck coefficient against doping and temperature", "of": {"carriers": "holes"}, "method": {"name": "Boltzmann equation at a constant relaxation time, on r²SCAN's bands with spin–orbit coupling", "program": "The DFT code and BoltzTraP2 26.3.1", "known_error": "In our only tests with gaps over 1 eV in r²SCAN, on three oxides and TiCoSb, whose gaps reach 2.2 eV, it fell short of all 14 measured coefficients, typically by a third."}, "notes": ["BoltzTraP2 interpolated the bands from 156 k-points that symmetry leaves distinct, and misses further points near the edges by about 1 meV.", "Each mass is that of one parabolic band with as many holes and the same conductivity or Seebeck coefficient.", "The values without an axis are for grains of all orientations side by side.", "While one sign of carrier conducts, the coefficient depends on how the relaxation time changes with energy, and not on its length. The second set of values has scattering in proportion to the density of states, which in doped crystals missed measurements by more, nearly always falling short, and sometimes had the wrong sign.", "Doping only moves the Fermi level in the static crystal's bands, which is crude at 10²¹ per cm³. Phonon drag and polarons are left out, and whether the crystal can be so doped or so heated isn't calculated.", "The remaining notes are on the crystal's structure and ground state.", "r²SCAN puts Cu's and Ag's filled d levels too high, so such a compound's gap is typically 0.8 to 1.5 eV too narrow, and can close."], "caution": "Some of these results are doubtful; see the notes after them.", "values": {"net_doping_per_cm3": [1e+18, 1e+19, 1e+20, 1e+21], "seebeck_coefficient_microvolt_per_K": {"300 K": [772, 574, 377, 191], "600 K": [833, 635, 436, 238], "900 K": [850, 651, 453, 252]}, "seebeck_coefficient_with_scattering_by_density_of_states_microvolt_per_K": {"300 K": [692, 494, 298, 125], "600 K": [799, 600, 403, 212], "900 K": [843, 645, 447, 251]}, "seebeck_coefficient_by_axis_microvolt_per_K": {"a": {"300 K": [767, 569, 372, 186], "600 K": [828, 629, 431, 232], "900 K": [844, 646, 447, 247]}, "c": {"300 K": [792, 594, 397, 209], "600 K": [851, 652, 454, 255], "900 K": [865, 666, 468, 267]}}, "conductivity_over_relaxation_time_1e18_per_ohm_m_s": {"300 K": [0.0053, 0.053, 0.53, 4.9], "600 K": [0.0037, 0.037, 0.37, 3.5], "900 K": [0.0028, 0.028, 0.28, 2.7]}, "conductivity_over_relaxation_time_by_axis_1e18_per_ohm_m_s": {"a": {"300 K": [0.0063, 0.063, 0.63, 5.7], "600 K": [0.0042, 0.042, 0.42, 3.9], "900 K": [0.0031, 0.031, 0.31, 2.9]}, "c": {"300 K": [0.0033, 0.033, 0.33, 3.2], "600 K": [0.0027, 0.027, 0.27, 2.6], "900 K": [0.0022, 0.022, 0.22, 2.1]}}, "fermi_level_below_the_valence_band_top_eV": {"300 K": [-0.17, -0.11, -0.05, 0.02], "600 K": [-0.4, -0.28, -0.16, -0.03], "900 K": [-0.64, -0.46, -0.29, -0.1]}, "conductivity_mass_in_electron_masses": {"300 K": [5.3, 5.3, 5.3, 5.8], "600 K": [7.6, 7.6, 7.7, 8.1], "900 K": [10, 10, 10, 11]}, "seebeck_mass_in_electron_masses": {"300 K": [8.7, 8.7, 8.7, 8.9], "600 K": [6.9, 6.9, 6.9, 6.6], "900 K": [5.3, 5.3, 5.2, 5.0]}, "highest_power_factor_over_relaxation_time_1e10_W_per_m_K2_s": {"300 K": 18, "600 K": 20, "900 K": 17}, "doping_at_that_power_factor_per_cm3": {"300 K": 1e+21, "600 K": 1e+21, "900 K": 1e+21}, "seebeck_coefficient_at_that_power_factor_microvolt_per_K": {"300 K": 191, "600 K": 238, "900 K": 252}, "gap_of_these_bands_eV": 2.2}, "structure": {"cell": {"a": 5.064, "c": 7.623}, "sites": [["Ag", "2a", 0, 0, 0], ["Ga", "2b", 0, 0, 0.5], ["Si", "2c", 0, 0.5, 0.25], ["O", "8g", 0.1366, 0.2705, 0.369]], "relaxed_in": "r²SCAN", "starting_structure": "a calculated one from the Alexandria database"}, "ground_state": {"method": "r²SCAN", "program": "dft", "energy_above_hull_meV_per_atom": 48, "magnetic_order": "none"}, "notes_on_the_results": {"notes": ["The holes are so heavy that they may hop rather than move in bands, which the calculation assumes.", "The bands have a gap of 2.20 eV, against a gap of 2.26 eV without spin–orbit coupling.", "Within 0.3 eV of their top, the valence bands have maxima at a point near k = (0.14, 0.68, 0) (4 valleys, in one spin–orbit branch) and at the zone-boundary point k = (0.5, 0, 0.5) (2 valleys, in one spin–orbit branch, 0.06 eV lower). Here k is in the reciprocal axes of the conventional cell. Valleys with a barrier of under 15 meV between them count as one. Where the coupling parts the spins, a valley that is named for a point may lie beside it.", "The highest power factor is sought among the dopings of 10¹⁷ to 10²¹ per cm³ that give the coefficient the carriers' own sign, and leave the Fermi level within 0.5 eV of the gap. At 300, 600 and 900 K it is still rising at one of those limits."]}, "run_times": {"this_property": ["r²SCAN+SOC single point with band energies, 2 runs (7 atoms, 5×5×5 k-mesh): 13 s (bands at 67 k-points) and 15 s (bands at 108 k-points) on 16 vCPUs (Intel Xeon).", "r²SCAN+SOC single point with band energies (7 atoms, 5×5×5 k-mesh, bands at 21 k-points): 20 s on 4 vCPUs (Intel Xeon).", "BoltzTraP2, band interpolation and Boltzmann transport (7 atoms, 10 bands, 156 irreducible k-points): 9 s on 4 vCPUs (AMD EPYC).", "BoltzTraP2, band interpolation and search for valleys (7 atoms, 10 bands, 156 irreducible k-points): 5 s on 4 vCPUs (AMD EPYC).", "Together these used 9.7 vCPU-minutes."]}}